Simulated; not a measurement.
{"formula": "Ba2Sb", "space_group": "I4/mmm", "property": "electron–phonon coupling and superconductivity", "method": {"name": "Harmonic phonons and their coupling to the electrons by linear response in r²SCAN, without spin–orbit coupling, and then the isotropic Eliashberg equations, with an assumed μ* of 0.13, the conventional value (arXiv:cond-mat/9604124), which we take at the phonons' root mean square energy", "program": "dft", "known_error": "In our tests on 39 superconductors it gave 0.3 to 5.5 times the measured transition temperature, and typically 1.3 times, on 20 its λ was typically 1.5 times the value inferred from experiment, and a few metals that hardly superconduct, or don't, got transitions of up to 12 K."}, "notes": ["The mesh of phonons stands for a supercell 15 Å wide. The electrons' smearing of 0.4 eV, with which the phonons were calculated, can hide a weak charge-density wave. For the sums over the Fermi surface, the phonons and their coupling were interpolated onto a much denser mesh.", "The anisotropic transition temperature is from equations that let the gap vary over the Fermi surface, and follow the density of states away from the Fermi level.", "A transition temperature of zero means that none was found down to 0.1 K."], "caution": "Some of these results are doubtful; see the notes after them.", "values": {"electron_phonon_coupling_lambda": 0.37, "lambda_by_the_element_that_moves": {"Ba": 0.3, "Sb": 0.07}, "three_lowest_branches_share_of_lambda_percent": 42, "most_strongly_coupled_share_of_the_zone_that_gives_half_of_lambda_percent": 26, "superconducting_temperature_K": 0.0, "superconducting_temperature_at_other_mu_star_K": {"0.10": 0.16, "0.16": 0}, "superconducting_temperature_anisotropic_K": 0.21, "sommerfeld_coefficient_with_phonon_enhancement_mJ_per_K2_per_mol_of_formula_units": 4.2, "states_of_both_spins_at_fermi_level_per_eV_per_atom": 0.43, "plasma_energy_eV": 1.9, "root_mean_square_fermi_speed_1e6_m_per_s": 0.38, "coupling_weighted_logarithmic_mean_phonon_energy_meV": 6.2, "coupling_weighted_root_mean_square_phonon_energy_meV": 7.1, "lambda_times_mean_square_phonon_energy_meV2": 18, "phonon_energy_below_which_half_of_lambda_lies_meV": 5.4, "highest_phonon_energy_meV": 14}, "structure": {"cell": {"a": 5.195, "c": 18.937}, "sites": [["Ba", "4c", 0, 0.5, 0], ["Ba", "4e", 0, 0, 0.1803], ["Sb", "4e", 0, 0, 0.3661]], "relaxed_in": "r²SCAN+rVV10", "starting_structure": "a calculated one from the Materials Project"}, "ground_state": {"method": "r²SCAN+rVV10", "program": "dft", "energy_above_hull_meV_per_atom": 22, "magnetic_order": "none", "kind_of_order_is_decided_in_this_method": false}, "notes_on_the_results": {"notes": ["The values aren't for the structure given, but for the one to which it relaxes again in r²SCAN without dispersion forces, where its volume is 2.4% larger.", "With an eighth of the points on the mesh for the Fermi surface, λ comes out 4% lower. The full mesh's density of states is within 3% of the converged one. The phonons' own mesh wasn't refined. The phonons were calculated directly at none of the wavevectors that would double the primitive cell, so an instability there could be missed.", "A run warned that the anisotropic equations gave gaps of both signs. An assumed μ* can then stand for too little repulsion, so their transition temperature may be too high.", "The remaining notes are on the crystal's structure and ground state.", "The magnetic order is undecided, since the lowest states are too close to rank with confidence."]}, "run_times": {"this_property": ["r²SCAN single point (6 atoms, 36 k-points): 5 s on 4 vCPUs (AMD EPYC).", "r²SCAN relaxation (6 atoms, 147 k-points, 5 steps): 9 s on 4 vCPUs (AMD EPYC).", "r²SCAN relaxation (6 atoms, 392 k-points, 2 steps): 11 s on 16 vCPUs (AMD EPYC).", "r²SCAN DFPT electron–phonon coupling with its ground state, Boltzmann resistivity and Eliashberg equations (6 atoms, 72 k-points, 9-point q-mesh, 1,944-point fine k- and q-mesh): 16 min on 16 vCPUs (AMD EPYC).", "Together these used 4.2 vCPU-hours."]}}